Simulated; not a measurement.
{"formula": "HoPO4", "space_group": "I4_1/amd", "property": "the electronic and static permittivities, Born charges and optical vibrations at Γ", "method": {"name": "the dielectric response, starting from the crystal as relaxed in r²SCAN+rVV10", "program": "our DFT code", "run_in": "r²SCAN+rVV10", "as_run": ["Our DFT code calculated the response to a field by perturbation theory in r²SCAN, and the vibrations at Γ from displacements in r²SCAN+rVV10, for the relaxed crystal."], "by_quantity": ["birefringence: r²SCAN, of the electrons alone, at long wavelengths; in size", "electronic permittivity: r²SCAN", "refractive index: r²SCAN, of the electrons alone, at long wavelengths"], "in_general": "Perturbation theory gives the electronic permittivity and, except in most magnets, the Born charges. Where it can't take the ground state's functional, another stands in. Harmonic vibrations give the ions' part. Against measurements, r²SCAN's electronic permittivity was typically 5% off (HSE06's 2%), at worst 31% high or 66% low, and the top frequency 3%. Across 120 crystals, r²SCAN's static permittivity was typically 4% off below 20, and 21% above. Our DFT code gives the electrons' response and force constants. A repeat uses VASP. Our own scripts take slopes where runs give only forces or Berry phases, impose symmetry and sum rules, find the modes, and apply Gonze and Lee's formulas.", "caveats": ["Our PAW files hold the 4f electrons of Ho in the core, as those of a trivalent ion, so its 4f moments and levels are left out unless a method treats that shell by name."]}, "notes": ["Our DFT code calculated the response to a field by perturbation theory in r²SCAN, and the vibrations at Γ from displacements in r²SCAN+rVV10, for the relaxed crystal."], "structure": {"origin_choice": 2, "cell": {"a": 6.834, "c": 5.986}, "sites": [["Ho", "4a", 0, 0.75, 0.125], ["P", "4b", 0, 0.25, 0.375], ["O", "16h", 0, 0.0739, 0.2145]], "relaxed_in": "r²SCAN+rVV10", "starting_structure": "a measured one from the Crystallography Open Database"}, "values": {"electronic_permittivity": "3.13 (in r²SCAN)", "static_permittivity": 8.3, "refractive_index": "1.77 (in r²SCAN)", "birefringence": "0.094 (in r²SCAN)", "lowest_optical_vibration_at_Γ_in_cm⁻¹": 110, "highest_vibration_at_Γ_without_the_longitudinal_shift_in_cm⁻¹": 1068, "highest_vibration_at_Γ_with_the_longitudinal_shift_in_cm⁻¹": 1194}, "notes_on_the_results": {"notes": ["Electronic permittivity ε∞, with the ions held: 3.02 in the plane of a and b and 3.36 along c, with a mean of 3.13. Well below the gap and above the vibrations, the mean gives a refractive index of 1.770, and the birefringence is 0.094, with the higher index for a field along c.", "Born charges in e, as means over directions: Ho +3.93, P +3.74 (principal values +3.41, +3.41 and +4.39), O −1.92 (principal values −2.91, −1.79 and −1.05).", "Static permittivity, with the ions free and the cell held: 7.90 in the plane of a and b and 9.07 along c, with a mean of 8.29. Of the 5.16 that the ions add to the mean, 2.39 comes from the vibration at 207 cm⁻¹ (kinetic energy 50% O, 34% Ho and 16% P), 1.52 from that at 273 cm⁻¹ (54% O, 35% Ho and 10% P) and 0.53 from that at 996 cm⁻¹ (60% O and 40% P). The polar vibrations' mean frequency, weighted by what each adds and taken over inverse squares, is 255 cm⁻¹.", "Optical vibrations at Γ, without the longitudinal shift, run from 110 to 1068 cm⁻¹, and number 33. The lowest one's kinetic energy is 100% O, and the highest one's 61% O and 39% P. With the field that a long polar wave brings, the highest frequency in any direction is 1194 cm⁻¹, and that vibration's kinetic energy is 53% O and 47% P."]}, "run_times": {"this_calculation": ["Our DFT code, r²SCAN+rVV10 finite-difference Γ-point phonons with their ground state (12 atoms, 4×4×4 k-mesh): 1.9 min on 16 vCPUs (AMD EPYC).", "Our DFT code, r²SCAN DFPT permittivity and Born charges with their ground state (12 atoms, 4×4×4 k-mesh): 91 s on 4 vCPUs (Intel Xeon).", "Together these used 36 vCPU-minutes."]}}